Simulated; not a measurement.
{"formula": "Sr2ScGaSe5", "space_group": "Cmc2_1", "property": "electronic permittivity and Born charges", "method": {"name": "HSE06 perturbation theory, with the ions held, on the structure from r²SCAN+rVV10", "program": "dft", "known_error": "In our tests of HSE06 on 19 crystals without moments, the electronic permittivity was typically 2% from the measured one, and at worst 35% too low."}, "notes": ["The indices and the reflectance, at normal incidence, hold well below the gap and above the vibrations, and the polarisability is by Clausius and Mossotti's relation. A single permittivity is a mean over directions, and the single index and the reflectance follow from the mean electronic permittivity. The principal indices are listed lowest first, and the birefringence is their spread.", "Tensors have x along a and y in the plane of a and b, and a Born tensor is that of the atom at its site's listed position, with a row for each direction of the field. An element's sites are numbered in the structure's order.", "The structure's stability wasn't tested in HSE06.", "The remaining notes are on the crystal's structure and ground state.", "The gap in r²SCAN+rVV10 is typically 20 to 30% too narrow, by our tests."], "caution": "Some of these results are doubtful; see the notes after them.", "structure": {"cell": {"a": 4.007, "b": 18.112, "c": 12.685}, "sites": [["Sr", "4a", 0, 0.119, 0], ["Sr", "4a", 0, 0.1292, 0.3636], ["Sc", "4a", 0, 0.2091, 0.6585], ["Ga", "4a", 0, 0.4404, 0.2501], ["Se", "4a", 0, 0.0491, 0.6397], ["Se", "4a", 0, 0.2924, 0.0183], ["Se", "4a", 0, 0.3112, 0.3098], ["Se", "4a", 0, 0.3522, 0.679], ["Se", "4a", 0, 0.4982, 0.9126]], "relaxed_in": "r²SCAN+rVV10", "starting_structure": "a calculated one from the Alexandria database"}, "values": {"electronic_permittivity": 6.13, "refractive_index": 2.48, "principal_refractive_indices": [2.429, 2.453, 2.542], "birefringence": 0.113, "reflectance_below_the_gap": 0.18, "electronic_polarisability_Å3_per_formula_unit": 34.7, "electronic_permittivity_tensor": [[6.46, 0, 0], [0, 5.9, 0], [0, 0, 6.02]], "born_charges_e": [{"site": "Sr1", "mean": 2.57, "tensor": [[2.34, 0, 0], [0, 2.55, 0.41], [0, 0.29, 2.82]]}, {"site": "Sr2", "mean": 2.7, "tensor": [[2.51, 0, 0], [0, 2.78, -0.45], [0, 0.06, 2.83]]}, {"site": "Sc", "mean": 3.41, "tensor": [[4.39, 0, 0], [0, 3.32, -0.27], [0, -0.27, 2.52]]}, {"site": "Ga", "mean": 2.49, "tensor": [[2.91, 0, 0], [0, 2.43, 0.27], [0, 0.36, 2.14]]}, {"site": "Se1", "mean": -2.03, "tensor": [[-2.7, 0, 0], [0, -1.99, -0.02], [0, 0.05, -1.4]]}, {"site": "Se2", "mean": -2.47, "tensor": [[-3.28, 0, 0], [0, -1.58, 0.03], [0, 0.01, -2.55]]}, {"site": "Se3", "mean": -2.3, "tensor": [[-2.46, 0, 0], [0, -2.36, -0.04], [0, -0.14, -2.09]]}, {"site": "Se4", "mean": -2.34, "tensor": [[-1.97, 0, 0], [0, -2.8, -0.05], [0, -0.09, -2.25]]}, {"site": "Se5", "mean": -2.03, "tensor": [[-1.73, 0, 0], [0, -2.35, 0.14], [0, 0.22, -2.02]]}]}, "ground_state": {"method": "r²SCAN+rVV10", "program": "dft", "energy_above_hull_meV_per_atom": 8, "magnetic_order": "none"}, "notes_on_the_results": {"notes": ["Those differ slightly, which adds to the error of any difference between the runs, and can by itself fail a check.", "The field's first k-mesh was too coarse, so HSE06's response is from a finer one."]}, "run_times": {"this_property": ["HSE06 single point (18 atoms, 10 k-points): 37 s on 16 vCPUs (Intel Xeon).", "HSE06 DFPT permittivity and Born charges with their ground state (18 atoms, 10 k-points): 10 min on 32 vCPUs (Intel Xeon).", "r²SCAN DFPT permittivity and Born charges with their ground state (18 atoms, 10 k-points): 2.8 min on 16 vCPUs (Intel Xeon).", "r²SCAN DFPT permittivity and Born charges with their ground state (18 atoms, 40 k-points, further k-points of its own for the field's response): 77 s on 16 vCPUs (AMD EPYC).", "HSE06 DFPT permittivity and Born charges with their ground state (18 atoms, 81 k-points, further k-points of its own for the field's response): 13 min on 32 vCPUs (Intel Xeon).", "Together these used 13 vCPU-hours."]}}